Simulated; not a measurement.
{"formula": "Ta4VMn5", "space_group": "P4/mmm", "property": "relaxed structure and formation energy", "method": {"name": "r²SCAN", "program": "our DFT code", "known_error": "On magnetic metals in our tests, it missed measured formation enthalpies by 0.08 eV per atom and volumes by 2% on average. Its competing phases and elements may have used any of our builds. Put on one zero, their energies agreed within 0.13 meV per atom in nine of ten, but about one magnetic run in fifty ended in another state."}, "notes": ["A learned potential took the relaxation's first steps, and DFT finished it. No distortion of lower symmetry was looked for, except any that an order of spins or orbitals brings, so the crystal may be unstable against one.", "The values with spin–orbit coupling rest on a further run, with no atom moved and the spins started along c. All the others leave it out. In our tests on six compounds, our DFT code and VASP differed by 0.01 eV per atom on average in the coupling's effect on the formation energy.", "The hull is built from a list of measured and predicted phases of these elements, in the same method. Most of those were relaxed by a learned potential and then loosely by DFT, which in a few left the potential's cell as it was.", "In our tests the cohesive energies of 22 transition metals missed by 0.4 eV per atom on average, and a compound carries its elements' errors in proportion.", "The states at the Fermi level are averaged over about 0.1 eV.", "A label such as Ta1 counts that element's sites, in the structure's order.", "The formation energy is relative to bcc Ta, bcc V and antiferromagnetic δ-Mn (lower in r²SCAN than its usual form).", "Our list of phases has no other structure of this formula, so none was compared.", "r²SCAN can give a metal moments that are too large, or that the real one lacks, and can choose the wrong order."], "structure": {"cell": {"a": 3.043, "c": 15.236}, "sites": [["Ta", "2g", 0, 0, 0.2011], ["Ta", "2g", 0, 0, 0.4003], ["V", "1a", 0, 0, 0], ["Mn", "1d", 0.5, 0.5, 0.5], ["Mn", "2h", 0.5, 0.5, 0.0943], ["Mn", "2h", 0.5, 0.5, 0.2994]], "relaxed_in": "r²SCAN", "before_relaxation": {"source": "a calculated one from the Alexandria database", "space_group": "P4/mmm", "cell": {"a": 3.03, "c": 15.134}, "sites": [["Ta", "2g", 0, 0, 0.1947], ["Ta", "2g", 0, 0, 0.3982], ["V", "1a", 0, 0, 0], ["Mn", "1d", 0.5, 0.5, 0.5], ["Mn", "2h", 0.5, 0.5, 0.0929], ["Mn", "2h", 0.5, 0.5, 0.2966]]}}, "values": {"formation_energy_eV_per_atom": -0.107, "energy_above_hull_meV_per_atom": 43, "cohesive_energy_eV_per_atom": 5.37, "band_gap_eV": 0.0, "states_at_fermi_level_per_eV_per_atom": 0.38, "unenhanced_sommerfeld_coefficient_mJ_per_K2_per_mol_of_atoms": 0.9, "density_g_per_cm3": 12.35, "volume_Å3_per_atom": 14.11, "magnetic_order": "ferrimagnetic", "kind_of_order_is_decided_in_this_method": true, "net_moment_μB_per_formula_unit": 1.59, "formation_energy_with_spin_orbit_eV_per_atom": -0.117, "band_gap_with_spin_orbit_eV": 0.0, "states_at_fermi_level_with_spin_orbit_per_eV_per_atom": 0.39, "dimensions_of_bonding": 3, "is_polar": false, "nearest_neighbours_Å": {"V–Mn": 2.59, "Ta–Mn": 2.62}, "neighbours": {"Ta1": "8 Mn (4 at 2.62 and 4 at 2.70 Å), 5 Ta at 3.04 Å and 1 V at 3.06 Å", "Ta2": "8 Mn (4 at 2.63 and 4 at 2.64 Å) and 6 Ta at 3.04 Å", "V": "8 Mn at 2.59 Å, 4 V at 3.04 Å and 2 Ta at 3.06 Å", "Mn1": "8 Ta at 2.63 Å and 6 Mn (4 at 3.04 and 2 at 3.06 Å)", "Mn2": "4 V at 2.59 Å, 4 Ta at 2.70 Å and 6 Mn (1 at 2.87, 4 at 3.04 and 1 at 3.13 Å)", "Mn3": "8 Ta (4 at 2.62 and 4 at 2.64 Å) and 6 Mn (4 at 3.04, 1 at 3.06 and 1 at 3.13 Å)"}, "lowest_mixture_of_other_formulas": [{"formula": "TaMn", "space_group": "Pm-3m", "share_of_atoms": 0.8, "formation_energy_eV_per_atom": -0.131, "structure_is_by_analogy": true}, {"formula": "VMn", "space_group": "Pm-3m", "share_of_atoms": 0.2, "formation_energy_eV_per_atom": -0.224, "structure_is_from": "the Materials Project"}], "energy_above_that_mixture_meV_per_atom": 43}, "notes_on_the_results": {"notes": ["The relaxed crystal is itself among the listed phases, one from Alexandria."]}, "run_times": {"relaxation_and_ground_state": ["The learned potential PET-OMat, first guess at the structure, which DFT may not use (10 atoms): 10 s on 4 vCPUs (AMD EPYC).", "Our DFT code, r²SCAN single point, 5 runs (spin-polarised): from 29 s (10 atoms, 64 k-points) to 6.0 min (10 atoms, 256 k-points, light settings) on 4 vCPUs (Intel Xeon), summing to 13 min.", "Our DFT code, r²SCAN single point, 3 runs (20 atoms, 128 k-points, spin-polarised, light settings): 50 s to 3.6 min each on 16 vCPUs, summing to 7.2 min.", "Our DFT code, r²SCAN relaxation, 4 runs (10 atoms, 288 k-points, spin-polarised): from 6 s (2 steps) to 21 s (7 steps) on 16 vCPUs, summing to 59 s.", "Our DFT code, r²SCAN single point, 20 runs: from 8 s (10 atoms, 256 k-points, light settings) to 79 s (20 atoms, 128 k-points, spin-polarised, light settings) on 4 vCPUs (Intel Xeon), summing to 11 min.", "Our DFT code, r²SCAN single point, 3 runs (spin-polarised): from 9 s (10 atoms, 676 k-points) to 16 s (20 atoms, 128 k-points, light settings) on 16 vCPUs (AMD EPYC), summing to 34 s.", "Our DFT code, r²SCAN single point with band energies (10 atoms, 676 k-points, bands at 162 k-points, spin-polarised): 18 s on 16 vCPUs (Intel Xeon).", "Our DFT code, r²SCAN single point with density of states (10 atoms, 162 k-points, 1,296-point k-mesh for the density of states, spin-polarised): 9 s on 16 vCPUs (AMD EPYC).", "Our DFT code, r²SCAN+SOC single point with density of states (10 atoms, 162 k-points, 1,296-point k-mesh for the density of states): 50 s on 16 vCPUs (Intel Xeon).", "Together these used 4.3 vCPU-hours."]}}